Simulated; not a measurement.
{"formula": "LaGaSe2", "space_group": "Cm", "property": "Pockels effect", "method": {"name": "r²SCAN perturbation theory for χ⁽²⁾, the Raman tensors and the Born charges, and r²SCAN+rVV10 finite displacements for the vibrations at Γ, in a clamped cell at 0 K and at low optical frequency", "program": "The DFT code, with our own scripts for combining those by Veithen, Gonze and Ghosez's formula", "known_error": "In our tests on three crystals whose gaps in r²SCAN are under 1.5 eV, CdSe's r was 0.9 times the measured one, GaAs's 1.4 times, and CuCl's had the wrong sign."}, "notes": ["r is in Voigt's notation, with x along a, y along b and z normal to both. Symmetry gives the entries that aren't listed, and all change sign in the inverted crystal.", "Each largest value is over all polarisations of the light and directions of the field. The field's sense, which isn't given, is the one that makes r positive, and its parts' signs follow that.", "A field E changes the refractive index n by −n³rE/2.", "The electrons' and the ions' parts are given for the six largest entries only."], "caution": "The crystal's structure or ground state is in some doubt; see the notes after the results.", "values": {"largest_r_pm_per_V": 5.82, "largest_n3r_pm_per_V": 200, "largest_n3r_over_the_permittivity_along_the_field_pm_per_V": 11.5, "of_the_largest_r": {"light_polarised": "at θ = 1° from z and φ = 180° from x", "field": "at θ = 7° from z and φ = 180° from x", "electrons_part_pm_per_V": 1.95, "ions_part_pm_per_V": 3.87, "clamped_permittivity_along_the_field": 17.5, "vibrations_that_give_most": [{"frequency_cm-1": 145, "part_pm_per_V": 3.38, "kinetic_energy": "52% on La, 38% on Se and 10% on Ga"}]}, "r_pm_per_V": {"r33": 5.78, "r23": -2.06, "r13": -1.95, "r21": -1.29, "r11": -0.92, "r31": -0.66, "r62": -0.43, "r42": -0.4, "r53": -0.21, "r51": -0.08}, "electrons_parts_pm_per_V": {"r33": 1.94, "r23": -1.09, "r13": -0.8, "r21": -0.22, "r11": -0.21, "r31": -0.17}, "ions_parts_pm_per_V": {"r33": 3.83, "r23": -0.97, "r13": -1.15, "r21": -1.07, "r11": -0.71, "r31": -0.49}, "refractive_indices_for_light_polarised": {"at θ = 3° from z and φ = 0° from x": 3.248, "at θ = 87° from z and φ = 180° from x": 3.342, "along b": 3.586}}, "structure": {"cell": {"a": 8.378, "b": 8.583, "c": 5.889, "beta": 110.98}, "sites": [["La", "4b", 0, 0.2485, 0], ["Ga", "2a", 0.0628, 0, 0.4199], ["Ga", "2a", 0.6527, 0, 0.413], ["Se", "2a", 0.2163, 0, 0.8639], ["Se", "2a", 0.7129, 0, 0.8549], ["Se", "4b", 0.3564, 0.2606, 0.4234]], "relaxed_in": "r²SCAN+rVV10", "starting_structure": "a calculated one from the Alexandria database"}, "ground_state": {"method": "r²SCAN+rVV10", "program": "dft", "energy_above_hull_meV_per_atom": 31, "magnetic_order": "none"}, "notes_on_the_results": {"notes": ["The electrons' response keeps r²SCAN's own gap, which is about 0.8 eV on its k-mesh, though a mesh can miss the band edges. The cell is clamped, as above its acoustic resonances, so the part that a piezoelectric strain adds is left out.", "The product n³r is largest for about the same light and field as r.", "The ratio of n³r to the clamped permittivity along the field is largest for about the same light and field as r.", "The remaining notes are on the crystal's structure and ground state.", "At its size, the gap in r²SCAN+rVV10 is typically 20 to 40% too narrow, by our tests, and can be under half the real one."]}, "run_times": {"this_property": ["r²SCAN DFPT Raman tensors and χ⁽²⁾ with their ground state (8 atoms, 4×4×4 k-mesh, 7×7×7 k-mesh for the density and further k-points of its own for the field's response): 6.6 min on 16 vCPUs (AMD EPYC).", "r²SCAN+rVV10 finite-difference Γ-point phonons with their ground state (8 atoms, 120 k-points): 1.8 min on 16 vCPUs (AMD EPYC).", "r²SCAN DFPT permittivity and Born charges with their ground state (8 atoms, 120 k-points, further k-points of its own for the field's response): 62 s on 16 vCPUs (AMD EPYC).", "Together these used 2.5 vCPU-hours."]}}